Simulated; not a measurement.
{"formula": "Rb2Zn2Te3", "space_group": "C2/m", "property": "relaxed structure and formation energy", "method": {"name": "r²SCAN+rVV10", "program": "dft"}, "notes": ["A learned potential took the relaxation's first steps, and DFT finished it. No distortion of lower symmetry was looked for, except any that an order of spins or orbitals brings, so the crystal may be unstable against one.", "The values with spin–orbit coupling rest on a further run, with no atom moved. All the others leave it out.", "The hull is built from a list of measured and predicted phases of these elements, in the same method. Most of those were relaxed by a learned potential and then loosely by DFT, which in a few left the potential's cell as it was.", "A label such as Rb1 counts that element's sites, in the structure's order.", "The formation energy is relative to bcc Rb, hcp Zn and trigonal Te.", "Our list of phases has no other structure of this formula, so none was compared.", "Without spin–orbit coupling, a narrow gap in r²SCAN+rVV10 of a compound of Sb, Te, Hg or Tl can be too wide as well as too narrow."], "caution": "Some of these results are doubtful; see the notes after them.", "structure": {"cell": {"a": 18.778, "b": 4.465, "c": 13.885, "beta": 121.97}, "sites": [["Rb", "4i", 0.1003, 0, 0.4754], ["Rb", "4i", 0.2364, 0, 0.8523], ["Zn", "4i", 0.0804, 0, 0.1418], ["Zn", "4i", 0.4616, 0, 0.1815], ["Te", "4i", 0.0927, 0, 0.9591], ["Te", "4i", 0.3676, 0, 0.7316], ["Te", "4i", 0.4208, 0, 0.3271]], "relaxed_in": "r²SCAN+rVV10", "before_relaxation": {"source": "a calculated one from the Alexandria database", "space_group": "C2/m", "cell": {"a": 19.779, "b": 4.541, "c": 13.81, "beta": 117.11}, "sites": [["Rb", "4i", 0.071, 0, 0.4422], ["Rb", "4i", 0.2428, 0, 0.8364], ["Zn", "4i", 0.0619, 0, 0.1233], ["Zn", "4i", 0.4461, 0, 0.1774], ["Te", "4i", 0.0988, 0, 0.958], ["Te", "4i", 0.398, 0, 0.7564], ["Te", "4i", 0.4032, 0, 0.3267]]}}, "values": {"formation_energy_eV_per_atom": -0.827, "energy_above_hull_meV_per_atom": 69, "cohesive_energy_eV_per_atom": 2.62, "band_gap_eV": 0.79, "gap_is_direct": true, "least_direct_gap_eV": 0.79, "density_g_per_cm3": 4.6, "volume_Å3_per_atom": 35.27, "magnetic_order": "none", "formation_energy_with_spin_orbit_eV_per_atom": -0.82, "band_gap_with_spin_orbit_eV": 0.78, "least_direct_gap_with_spin_orbit_eV": 0.78, "dimensions_of_bonding": 3, "is_polar": false, "nearest_neighbours_Å": {"Zn–Te": 2.51, "Rb–Te": 3.48}, "neighbours": {"Rb1": "7 Te at 3.64 to 4.35 Å, 2 Zn at 4.14 Å and 1 Rb at 4.17 Å [1 more Te at 5.14 Å]", "Rb2": "6 Te (2 at 3.48, 3 at 3.64 and 1 at 3.70 Å) [RbTe₆ octahedron, angles 76 to 105°]", "Zn1 and Zn2": "4 Te at 2.51 to 2.78 Å [ZnTe₄ tetrahedron, uneven bonds, angles 101 to 116°]", "Te1": "4 Zn (1 at 2.67 and 3 at 2.78 Å) and 3 Rb (2 at 3.64 and 1 at 3.70 Å)", "Te2": "3 Zn (2 at 2.69 and 1 at 2.76 Å) and 4 Rb (1 at 3.64, 2 at 3.93 and 1 at 4.35 Å)", "Te3": "1 Zn at 2.51 Å and 6 Rb (2 at 3.48, 2 at 3.64 and 2 at 3.72 Å)"}, "shortest_distances_of_other_pairs_Å": {"Zn–Zn": 3.4}, "lowest_mixture_of_other_formulas": [{"formula": "Rb2Zn3Te4", "space_group": "Ibam", "share_of_atoms": 0.643, "formation_energy_eV_per_atom": -0.817, "structure_is_by_analogy": true}, {"formula": "Rb2ZnTe2", "space_group": "Ibam", "share_of_atoms": 0.357, "formation_energy_eV_per_atom": -1.038, "structure_is_by_analogy": true}], "energy_above_that_mixture_meV_per_atom": 69}, "notes_on_the_results": {"notes": ["The crystal's relaxation moved far from the starting structure.", "Through its 4 Te, Zn1 shares edges with 3 Zn, and corners with 4 Zn (Zn–Te–Zn 112 to 119°). Through its 4 Te, Zn2 shares edges with 2 Zn, and corners with 4 Zn (Zn–Te–Zn 107 to 119°). That count leaves out Rb.", "No moments survive from a start with parallel spins.", "The band gap is direct, at the zone-boundary point k = (1, 0, 0). Here k is in the reciprocal axes of the conventional cell."], "on_the_method": {"known_error": "On compounds with a large volume per atom in our tests, it missed measured formation enthalpies by 0.06 eV per atom and volumes by 1.7% on average. Its competing phases and elements may have used any of our builds. Put on one zero, their energies agreed within 0.13 meV per atom in nine of ten, but about one magnetic run in fifty ended in another state."}}, "run_times": {"relaxation_and_ground_state": ["The learned potential PET-MAD, first guess at the structure, which DFT may not use (14 atoms): 12 s on 4 vCPUs (AMD EPYC).", "r²SCAN+rVV10 single point, 2 runs (14 atoms): 13 s (96 k-points) and 14 s (24 k-points, spin-polarised) on 16 vCPUs (Intel Xeon).", "r²SCAN+rVV10 single point (14 atoms, 36 k-points): 30 s on 4 vCPUs (Intel Xeon).", "r²SCAN+rVV10 relaxation, 3 runs (14 atoms): from 14 s (48 k-points, 2 steps) to 27 s (40 k-points, 11 steps) on 16 vCPUs (Intel Xeon), summing to 61 s.", "r²SCAN+rVV10 single point with band energies, 2 runs (14 atoms, 54 k-points): 11 s (bands at 5 k-points) and 25 s (bands at 89 k-points) on 16 vCPUs (Intel Xeon).", "r²SCAN+rVV10+SOC single point with band energies (14 atoms, 36 k-points, bands at 8 k-points): 26 s on 16 vCPUs (Intel Xeon).", "Together these used 43 vCPU-minutes."]}}